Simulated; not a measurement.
{"formula": "La6Fe2Au", "space_group": "Immm", "property": "electric field gradients and quadrupole couplings", "method": {"name": "r²SCAN", "program": "dft", "known_error": "These runs use the DFT code's usual PAW data, as the ground state did."}, "notes": ["The gradients are for atoms at rest. Vzz is the tensor's principal value of largest size. A coupling is the size of eQVzz/h, for the isotope's tabulated quadrupole moment Q (Stone, IAEA, INDC(NDS)-0833, 2021). A site's number counts its element's sites in the structure's order.", "Spin–orbit coupling is left out, which can move the gradients at and beside Au. In our tests it moved some heavy elements' by next to nothing, and Bi's in Bi₂Se₃ by over half.", "The gradients are those of the magnetic state, whose order, uneven filling of the orbitals or slight distortion can give a site a gradient or an asymmetry that the structure's symmetry forbids. Where it makes a site's atoms differ, the largest is given. An NQR line leaves out the hyperfine field of that order, which would split it.", "The remaining notes are on the crystal's structure and ground state.", "r²SCAN can give a metal moments that are too large, or that the real one lacks, and can choose the wrong order."], "caution": "Some of these results are doubtful; see the notes after them.", "structure": {"cell": {"a": 9.771, "b": 10.341, "c": 10.409}, "sites": [["La", "8l", 0, 0.2845, 0.2026], ["La", "8m", 0.2262, 0, 0.1771], ["La", "8n", 0.3009, 0.3183, 0], ["Fe", "4g", 0, 0.1085, 0], ["Fe", "4i", 0, 0, 0.3833], ["Au", "2b", 0, 0.5, 0.5], ["Au", "2d", 0.5, 0, 0.5]], "relaxed_in": "r²SCAN", "starting_structure": "a guess, made by putting other elements into a known structure and scaling its cell"}, "values": {"sites": {"La1": {"Vzz_1e21_V_per_m2": -12.6, "asymmetry": 0.12, "isotope": "139La", "quadrupole_coupling_size_MHz": 62.6, "highest_NQR_line_MHz": 13.4}, "La2": {"Vzz_1e21_V_per_m2": 5.47, "asymmetry": 0.84, "isotope": "139La", "quadrupole_coupling_size_MHz": 27.2, "highest_NQR_line_MHz": 5.4}, "La3": {"Vzz_1e21_V_per_m2": 6.88, "asymmetry": 0.81, "isotope": "139La", "quadrupole_coupling_size_MHz": 34.3, "highest_NQR_line_MHz": 6.82}, "Fe1": {"Vzz_1e21_V_per_m2": 5.7, "asymmetry": 0.3}, "Fe2": {"Vzz_1e21_V_per_m2": -1.35, "asymmetry": 0.11}, "Au1": {"Vzz_1e21_V_per_m2": -19.5, "asymmetry": 0.96, "Vzz_axis": "along b", "isotope": "197Au", "quadrupole_coupling_size_MHz": 258, "highest_NQR_line_MHz": 147}, "Au2": {"Vzz_1e21_V_per_m2": -27.7, "asymmetry": 0.29, "Vzz_axis": "along a", "isotope": "197Au", "quadrupole_coupling_size_MHz": 366, "highest_NQR_line_MHz": 186}}}, "ground_state": {"method": "r²SCAN", "program": "dft", "energy_above_hull_meV_per_atom": null, "magnetic_order": "antiferromagnetic"}, "notes_on_the_results": {"notes": ["By Löwdin's projections in the DFT code, Au1's d orbitals hold 9.61 electrons, and dxy + dx²−y² − (dxz + dyz)/2 − dz² is −0.03, with z along the axis of Vzz; Au2's d orbitals hold 9.55 electrons, and dxy + dx²−y² − (dxz + dyz)/2 − dz² is −0.03, with z along the axis of Vzz. These counts move charge from anions to cations, so they compare only between sites with like neighbours, and to about 0.03 electron. A positive imbalance makes Vzz more positive, but uneven p orbitals, which aren't counted, often outweigh it.", "The gradient at Au1 and Au2 is less sure than the known error says. Those of linear gold(I) were 11 to 38% too small, and those of square-planar gold(III) up to 1.9 mm/s off, most of all where the measured one is near zero.", "At La1, La2, La3, Fe1 and Fe2, a coarser mesh of k-points may change the gradient by up to a quarter, or by 0.04 × 10²¹ V/m² where it is small.", "Where the asymmetry is near 1, Vzz's sign and axis say little.", "The remaining notes are on the crystal's structure and ground state.", "The crystal's relaxation moved far from the starting structure.", "We don't give the energy above the hull, which is in doubt."]}, "run_times": {"this_property": ["r²SCAN single point with electric field gradients (36 atoms, 96 k-points, spin-polarised): 2.8 min on 16 vCPUs (Intel Xeon).", "r²SCAN single point with electric field gradients on a coarser k-mesh as a check (36 atoms, 54 k-points, spin-polarised): 3.4 min on 16 vCPUs (Intel Xeon).", "r²SCAN single point (36 atoms, 96 k-points, spin-polarised): 7.0 min on 16 vCPUs (Intel Xeon).", "Together these used 3.5 vCPU-hours."]}}